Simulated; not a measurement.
{"defect": "a dangling bond on N, backed by three Ga", "passivant": "H", "place": "1.1 Å into the GaN from interface 2, GaN(1-100) under Si₃N₄", "stack": "Si₃N₄ on GaN(1-100)", "series": ["H on the dangling bonds in a stack of Si₃N₄ on GaN(1-100)"], "model": "The clean cell has 298 atoms and is 12.7 × 10.4 Å in the plane. It repeats 13 Å of GaN and 11 Å of amorphous Si₃N₄, with no vacuum. In the plane the GaN has r²SCAN's lattice constant (a = 3.184 Å). The film is one small, fully bonded network of about 2.8 g/cm³, which stands in for the glass. 10% of its atoms are H, which its band edges and permittivity leave out. Each face has seven Ga–N and seven N–Si bonds to the film. In r²SCAN the highest filled level, which lies mostly on N in the film, is 0.8 eV over the channel's valence edge. One H bridges Ga and Si. The cell is one of 48 networks that were annealed by switching bonds under a model of springs, with 18 H atoms on chosen sorts of site. The learned potential PET-MAD relaxed the lowest, and r²SCAN chose among eight for a low energy, a clean gap, a small field in the channel and a usual density. The cell was aged until 47 anneals and pushes with PET-MAD proposed nothing that r²SCAN put 0.01 eV lower. r²SCAN then relaxed its atoms and its period. A real interface has many local structures, and this is only one.", "method": "Plane-wave PAW DFT in our DFT code, with waves that fade out about a cutoff of 510 eV and end at 561, the one k-point (¼, ¼, ¼) and 0.01 eV of Gaussian smearing. The meta-GGA r²SCAN and the screened hybrid HSE06 each relaxed all the atoms, at a fixed lattice. The learned potential PET-MAD, which knows no charge, relaxed 12 starts of the bare defect and 13 with the passivant, and proposed their forms. Rough neutral single points, and then the relaxed states' orbitals, suggested which charges could be stable with the Fermi level between about 0.0 and 4.8 eV on HSE06's scale below. No charge past ±4 was tried, nor past ±2 in a cell that differs from the clean one only by an O atom or an added H. r²SCAN relaxed the likeliest forms, and any that were built by rule, with the charge +1, 0 or −1 when bare and 0 with the passivant. In each charge that the passivated one held, it also relaxed any new form among the lowest two that another learned potential found from those forms and 32 or more distortions. HSE06 relaxed the lowest of them, and further starts. Each charge's lowest state was then solved again with a free spin and a search for lower electronic states. A charge counts only if it stays at the defect, and its periodic images are removed by this study's own solution of Komsa and Pasquarello's model for layered dielectrics. The single points are only of the charges that HSE06 holds. So small a cell can't show a shallow level. A layer's band edges are calculated apart, in the same functional on a k-mesh, and lined up by the potential at its inner atoms. They are the bulk material's, and lack a thin layer's confinement, though a monolayer's are those of the lone sheet. A crystal's have r²SCAN's shift from spin–orbit coupling, which nothing else has, and a glass's lie in the tails of its bands. No energy has vibrations or temperature.", "known_errors": "Against 10 measured activation energies of H₂'s reaction with dangling bonds and of the H's loss, with zero-point terms, HSE06 was 0.35 eV off on average (16% of their size). That missed our marks, but beat predicting no change between like cases. The others' mean misses were: HISS 0.36 eV (17%), r²SCAN 0.39 eV (18%). At the Si and Ge of a channel, its barriers counted from H₂ in the gas were on average 0.33 eV too low (21%), and its energies to free an H atom 0.48 eV too high (18%). Some of the measured barriers count from H₂ dissolved in the oxide, which could move that first error by 0.1 eV (6%) either way. Those are all in Si, SiGe, SiC or SiO₂, and no other material's, passivant's or step's energy was checked. r²SCAN's anharmonic X–H stretches were on average 2.6% from 12 measured ones, some of them on free surfaces. That failed our check, as it did no better between like cases than predicting no change. Against 10 measured levels of dangling bonds at Si and SiC under SiO₂, HSE06 was 0.58 eV off on average (28% of the gap). That failed our check, as it did no better between like cases than predicting no change. On Si its +1/0 levels were on average 0.31 eV too low (28%), and its 0/−1 levels 0.13 eV too high (12%). On SiC those of a C adatom over a second-layer C, which may not be the measured centre, were 2.01 eV too high (62%). On the hollow site, which was tried afterwards, its +1/0 level was 0.43 eV too low (13%), and its 0/−1 level 0.92 eV too high (28%). Against 46 measured levels of main-group defects in bulk crystals, placed in the middle of such stacks' channels, HSE06 gave a value for 43, and was 0.13 eV off on average (7% of the gap). That missed our marks, but beat predicting no change between like cases. Against 24 measured levels of transition metals placed likewise, HSE06 was 0.18 eV off on average (13% of the gap). That passed our check. Against 9 measured levels in insulators, which are less surely assigned, HSE06 gave a value for 7, and was 0.54 eV off on average (8% of the insulator's calculated gap), mostly too low. That missed our marks, but beat predicting no change between like cases. Against 36 measured valence offsets at insulators, HSE06 was 0.73 eV off on average (36% of their size), mostly too low. That missed our marks, but beat predicting no change between like cases. HSE06's isotropic hyperfine couplings were a median of 22% from 9 measured ones. That missed our marks, but beat predicting no change between like cases. At the nitride's K centre (a dangling bond on Si with three N behind it), HSE06 had the neutral's spin on that Si, as measured, at 6 of 6 sites, and the measured negative U at 2 of 6 sites (with no value at 1). The mean of its two levels was 1.22 eV too low (27% of the gap). This is no independent check. A 4×4 k-mesh moved r²SCAN's formation energies of seven defects by up to 0.03 eV (about 1%) in a stack on Si that is 12 Å wide, and a Si vacancy's by 0.18 eV (about 5%) in one of 11 Å. The search for forms had one round unless the method says two, and it can miss a lower one, above all in a glass. After one round, a harder search put some charge over 0.1 eV lower in r²SCAN in 18 of 70 random defects, by 0.55 eV on average (19% of those formation energies) and up to 1.3. After two, a third round did so in 8 of 50 others, by 0.47 eV on average (23% of those formation energies) and up to 1.0. A state with fewer than two unpaired electrons had our DFT code's light search for lower electronic states, and its standard one lowered none of 180 such states. In 139 defects, VASP's r²SCAN levels on the same structures differed by 0.02 eV on average (0.8% of the first layer's HSE06 gap). In 73 cases drawn at random, a wider search from another seed found a passivated form over 0.1 eV lower in r²SCAN for 21, by up to 3.44 eV (74% of its binding energy). In 69 cases, VASP's r²SCAN binding energy on the same structures differed by 0.03 eV on average (0.5%).", "notes": ["The passivated site is the clean stack's own, which was built round this H.", "In each charge the search preferred forms in which the passivant stays as a cap on that atom. One with other bonds can be lower.", "The lone interstitial: In HSE06's charge +1 it brings the new bond N87–H299. In HSE06's charge −1 it brings the new bonds Ga65–H299, Ga97–H299 and Ga101–H299.", "In HSE06 the valence band of amorphous Si₃N₄ reaches into the gap of GaN, to 1.01 eV, so a level or a Fermi level under that lies in that band.", "With the passivant: No other charge was run, as no form had an orbital at the defect that could take one in that range. This cell can't show a shallow level."], "conventions": "Edges, levels and orbitals count from each functional's own valence edge of GaN, where that layer comes nearest to the bare defect, though a lone interstitial inside that layer counts from the edge at its own place. A built-in field makes that edge vary with depth, which moves any energy that changes the charge. A binding energy is what it takes to remove the passivant, and a reaction energy is negative where passivation gives energy off. An energy at an edge or at mid-gap has the Fermi level there in GaN, and each defect in its lowest held charge. Atoms keep their numbers in the clean stack, added ones follow those, and z runs across the layers. Each near atom is at its periodic image nearest the defect, so a bond may cross the cell's edge. An IAO charge is an atom's charge in our DFT code's intrinsic atomic orbitals.", "band_edges_eV": {"HSE06": {"GaN": {"valence": 0.0, "conduction": 3.21}, "amorphous Si₃N₄": {"valence": 1.01, "conduction": 5.45}}, "HISS": {"GaN": {"valence": 0.0, "conduction": 4.06}, "amorphous Si₃N₄": {"valence": 0.95, "conduction": 6.22}}, "TASK": {"GaN": {"valence": 0.0, "conduction": 3.11}, "amorphous Si₃N₄": {"valence": 1.07, "conduction": 5.59}}, "r²SCAN": {"GaN": {"valence": 0.0, "conduction": 2.36}, "amorphous Si₃N₄": {"valence": 1.06, "conduction": 4.61}}, "G₀W₀ from HSE06, in the bulk crystal, on HSE06's scale, with no like correction to the defect's levels": {"known_error": "G₀W₀'s edges aren't shown to be better than the hybrids'. It has no vertex terms or vibrations, its gap of Si is 1.41 eV, or 26% over the 1.12 measured at room temperature, and a start from r²SCAN made seven crystals' gaps 6 to 15% narrower.", "GaN": {"valence": -0.8, "conduction": 3.11}}}, "binding_energy_eV": {"against a free H atom": {"with both in charge 0": {"HSE06": 4.7, "HISS": 4.74, "r²SCAN": 4.6}, "at the valence edge": {"HSE06": 4.7, "HISS": 4.74, "r²SCAN": 4.6}, "at mid-gap": {"HSE06": 4.65, "HISS": 4.74, "r²SCAN": 4.47}, "at the conduction edge": {"HSE06": 3.05, "HISS": 2.72, "r²SCAN": 3.29}}, "against interstitial H, as found at one place 5.3 Å into the GaN": {"at the valence edge, where HSE06 gives that the charge +1": {"HSE06": 1.77, "r²SCAN": 2.22}, "at mid-gap, where HSE06 gives that the charge +1": {"HSE06": 3.33, "r²SCAN": 3.27}, "at the conduction edge, where HSE06 gives that the charge −1": {"HSE06": 2.5, "r²SCAN": 2.91}}}, "reaction_energy_at_mid-gap_eV": {"exchanging atoms with H₂ molecules": {"HSE06": -2.39, "HISS": -2.48, "r²SCAN": -2.14}}, "effect on the gap of GaN": {"bare, it has a deep level in the gap; with the passivant, it is neutral across the gap": ["HSE06", "HISS", "r²SCAN"]}, "lowest_held_charges_as_the_Fermi_level_rises_through_that_gap": {"bare": {"HSE06": ["0", "−1"], "HISS": ["0", "−1"], "TASK": ["0", "−1"], "r²SCAN": ["0", "−1"]}, "passivated": {"HSE06": ["0"], "HISS": ["0"], "r²SCAN": ["0"]}}, "charge_transition_levels_eV": {"bare": {"0/−1": {"HSE06": 1.56, "HISS": 2.03, "TASK": 1.04, "r²SCAN": 1.06}}, "passivated": "No deep level was found."}, "agreement_of_the_functionals": {"spread_of_the_binding_energy_at_mid-gap": "0.27 eV, or 6% of HSE06's binding energy", "all_give_the_reaction_with_the_elements_one_sign": true, "all_give_one_effect_on_the_gap": true}, "bare_at_mid-gap_in_HSE06": [{"charge": "−1", "net_spin_moment_mu_B": 0, "atoms": [{"atom": "N12", "bonds_angstrom": {"Ga29": 1.828, "Ga22": 1.833, "Ga10": 1.859}, "bond_angles_degrees": [110.6, 112.4, 114.0], "iao_charge": -0.94, "iao_charge_in_the_clean_stack": -0.83}], "largest_move_of_a_host_atom_angstrom": {"within 5 Å": 0.08, "beyond": 0.11}, "localised_orbitals": [{"eV": 1.12, "spin": "both", "filling": 1.0, "share_on_the_near_atoms": 0.81, "largest_shares": {"N12": 0.49}}], "included_correction_for_periodic_images_eV": 0.11}], "passivated_in_HSE06": [{"charge": "0", "net_spin_moment_mu_B": 0, "atoms": [{"atom": "N12", "bonds_angstrom": {"H164": 1.019, "Ga29": 1.902, "Ga22": 1.911, "Ga10": 1.94}, "bond_angles_degrees": [103.9, 105.2, 109.7, 110.6, 112.6, 114.2], "iao_charge": -0.83, "iao_charge_in_the_clean_stack": -0.83}, {"atom": "H164", "bonds_angstrom": {"N12": 1.019}, "iao_charge": 0.29, "iao_charge_in_the_clean_stack": 0.29}], "distances_across_the_defect_angstrom": {"N12–H164": 1.02}, "largest_move_of_a_host_atom_angstrom": {"within 5 Å": 0.0, "beyond": 0.0}, "included_correction_for_periodic_images_eV": 0.0, "near_atoms_angstrom": {"N12": [0.03, -0.13, 0.49], "H164": [-0.03, 0.13, -0.49], "Ga22": [-1.52, 0.64, 1.31], "Ga10": [-0.02, -2.07, 0.48], "Ga29": [1.62, 0.6, 1.25], "N281": [-1.25, -0.13, -2.25], "N298": [1.52, -0.69, -2.27], "Si197": [-0.06, -1.45, -2.48], "N283": [-0.1, -2.69, -1.27], "N11": [-3.0, -0.09, 0.37], "N16": [3.11, -0.09, 0.2], "Si215": [-2.81, 0.2, -1.39], "Ga6": [0.05, 3.18, -0.04], "Si219": [2.84, 0.3, -1.53], "Si220": [-1.11, 1.66, -2.62], "N32": [1.54, -2.7, 1.39], "N246": [0.12, 2.76, -2.01], "N48": [1.62, -0.06, 3.06], "N47": [-1.57, -0.06, 3.1]}}], "hydrogen's_vibrations_in_r²SCAN": {"charge": "0", "stretches_with_only_that_bond's_atoms_moving_per_cm": [{"bond": "N12–H164", "length_angstrom": 1.021, "with_H": {"harmonic": 3389, "anharmonic_fundamental": 3213}, "with_D": {"harmonic": 2476, "anharmonic_fundamental": 2382}}], "harmonic_modes_of_its_H_with_all_other_atoms_held_per_cm": [918, 1044, 3284], "their_zero_point_energy_eV": {"H": 0.325, "D": 0.23}}, "higher_forms_with_the_passivant": {"charge 0": {"r²SCAN": [{"eV_higher": 1.22, "net_spin_moment_mu_B": 0}]}}, "run_times": ["r²SCAN relaxation in our DFT code, 5 runs (297 to 298 atoms): 88 to 1,212 s each on 16 vCPUs (AMD EPYC).", "search of the defect's forms with the learned potential PET-MAD, 4 runs (297 to 299 atoms): 251 to 517 s each on 16 vCPUs (AMD EPYC).", "r²SCAN single point with a search for lower states in our DFT code, 3 runs (297 to 298 atoms): 146 to 424 s each on 16 vCPUs (AMD EPYC, Intel Xeon).", "r²SCAN rough single points on the proposed forms in our DFT code, 10 runs (297 to 299 atoms): 57 to 481 s each on 16 vCPUs (AMD EPYC, AMD EPYC 9755, Intel Xeon).", "HSE06 relaxation in our DFT code (298 atoms): 22 s on one H200.", "HSE06 single point with a search for lower states in our DFT code (298 atoms): 43 s on one H200.", "HSE06 relaxation in our DFT code (297 atoms): 544 s on 32 vCPUs (AMD EPYC).", "HSE06 relaxation in our DFT code, 3 runs (297 atoms): 483 to 4,861 s each on 16 vCPUs (AMD EPYC, AMD EPYC 9755, Intel Xeon 6975P-C).", "HSE06 single point with a search for lower states in our DFT code, 2 runs (297 atoms): 811 to 825 s each on 32 vCPUs (AMD EPYC).", "HISS single point with a search for lower states in our DFT code, 2 runs (297 atoms): 1,035 to 2,143 s each on 32 vCPUs (AMD EPYC, Intel Xeon).", "HISS single point with a search for lower states in our DFT code (298 atoms): 59 s on one H200.", "TASK single point with a search for lower states in our DFT code, 3 runs (297 to 298 atoms): 153 to 558 s each on 16 vCPUs (AMD EPYC, Intel Xeon).", "r²SCAN relaxation in our DFT code, 29 runs (298 to 299 atoms): 12 to 20 s each on one H100.", "relaxations with a learned potential, and not DFT, 7 runs (298 to 299 atoms): 4 to 13 s each on one shared H100.", "r²SCAN single point with a search for lower states in our DFT code, 4 runs (298 to 299 atoms): 13 to 15 s each on one H100.", "HSE06 relaxation in our DFT code, 5 runs (298 to 299 atoms): 16 to 28 s each on one H100.", "HSE06 single point with a search for lower states in our DFT code, 4 runs (298 to 299 atoms): 41 to 46 s each on one H100.", "HISS single point with a search for lower states in our DFT code (298 atoms): 57 s on one H100.", "r²SCAN displacements of hydrogen in our DFT code (298 atoms): 826 s on 16 vCPUs (Intel Xeon 6975P-C)."]}